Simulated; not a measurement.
{"formula": "Rb2ZnSnTe4", "space_group": "I-42m", "property": "band gap", "method": {"name": "HSE06, without phonons or spin–orbit coupling, but for the values that name the coupling", "program": "dft", "known_error": "In our tests on 150 semiconductors to which it gave 1 to 4 eV, HSE06 missed the measured gap by 0.3 eV on average, and was up to about 1 eV too narrow in ionic ones."}, "notes": ["HSE06's band edges were sought on its k-mesh, at points where the ground state's bands lie at or near their edges, and where its own levels pointed to a narrower gap. So a place that symmetry doesn't fix is usually taken from those bands, and is only rough.", "The change that spin–orbit coupling makes to the gap is from HSE06 made self-consistent with it.", "In our tests on 16 gaps under 4 eV, HSE06 with the coupling was 0.2 eV narrower than measured on average, and it can be 1 eV narrower in an ionic crystal.", "Coordinates of k are in the reciprocal axes of the conventional cell."], "structure": {"cell": {"a": 8.793, "c": 7.169}, "sites": [["Rb", "4c", 0, 0.5, 0], ["Zn", "2a", 0, 0, 0], ["Sn", "2b", 0, 0, 0.5], ["Te", "8i", 0.1666, 0.1666, 0.2434]], "relaxed_in": "r²SCAN+rVV10", "starting_structure": "a calculated one, made by putting other elements into a structure from the Materials Project or the Crystallography Open Database and relaxing it with the learned potential PET-OMat"}, "values": {"band_gap_eV": 1.44, "gap_type": "indirect", "valence_top_at": "near k = (0.17, 0.17, 0)", "conduction_bottom_at": "zone-boundary point k = (1, 0, 0)", "least_direct_gap_eV": 1.81, "least_direct_gap_at": "zone-boundary point k = (1, 0, 0)", "band_gap_with_spin_orbit_eV": 1.19, "least_direct_gap_with_spin_orbit_eV": 1.8}, "ground_state": {"method": "r²SCAN+rVV10", "program": "dft", "energy_above_hull_meV_per_atom": 0, "band_gap_eV": 1.0, "band_gap_with_spin_orbit_eV": 0.78, "magnetic_order": "none"}, "run_times": {"this_property": ["HSE06 single point with band energies, 2 runs (8 atoms): 15 s (3×3×3 k-mesh, bands at 2 k-points) and 22 s (4×4×4 k-mesh, bands at 1 k-point) on 16 vCPUs (AMD EPYC).", "HSE06+SOC single point with band energies (8 atoms, 3×3×3 k-mesh, bands at 2 k-points): 81 s on 16 vCPUs (AMD EPYC).", "Together these used 31 vCPU-minutes."]}}